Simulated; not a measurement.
{"formula": "TlMgPuBr6", "space_group": "P-31c", "property": "magnetic ordering temperature, exchange couplings and magnons", "method": {"name": "r²SCAN+U (U = 1 eV on Pu) fit to collinear orders' energies, with a classical Monte Carlo", "program": "The DFT code and UppASD 6.0.2", "known_error": "Our tests had too few crystals with such spins to give its error."}, "notes": ["These values belong to the calculated collinear order, which may well not be the real one, and another order would have others.", "The couplings are from the energies of collinear orders, with the relaxed crystal held. 9 runs were made, in cells of up to 36 atoms. The k-meshes have 8 to 32 points. The order's distortion, which is averaged out of the structure, is left out of these runs too. It lowers the calculated order, so the model can understate that order's stability and its ordering temperature.", "The Curie–Weiss temperature is much rougher than an ordering temperature, and can have the wrong sign where couplings compete.", "With the same couplings, quantum spins S would have mean-field and Curie–Weiss temperatures (S + 1)/S times as large as these classical ones.", "With a U the couplings and magnons may still be too strong. Classical spins order too low, which can hide that in the temperature.", "The remaining notes are on the crystal's structure and ground state.", "With spin–orbit coupling a gap in r²SCAN+U is usually too narrow, so it needn't be nearer the real one than the gap without.", "r²SCAN+U can choose the wrong magnetic order, or give one to a crystal that really has none."], "caution": "Some of these results are doubtful; see the notes after them.", "structure": {"cell": {"a": 7.255, "c": 14.23}, "sites": [["Tl", "2b", 0, 0, 0], ["Mg", "2c", "1/3", "2/3", 0.25], ["Pu", "2d", "2/3", "1/3", 0.25], ["Br", "12i", 0.0207, 0.3784, 0.1392]], "relaxed_in": "r²SCAN+U (U = 1 eV on Pu)", "starting_structure": "a calculated one from the Alexandria database"}, "values": {"curie_temperature_K": null}, "ground_state": {"method": "r²SCAN+U", "program": "dft", "energy_above_hull_meV_per_atom": 31, "magnetic_order": "ferromagnetic", "kind_of_order_is_decided_in_this_method": false}, "notes_on_the_results": {"notes": ["Because of the f moments of Pu, none of the figures below is given as a value.", "They are fitted to E = −Σ J e·e over pairs of unit vectors, so a positive J favours parallel spins. There are 2 couplings, out to 8.3 Å, which take in those of longer bonds. The fit misses the energies by 0.01 meV per spin, where those energies span 0.09 meV per spin. The spins are Pu 5.0 μB, by the orders' net moments. Spin–orbit coupling is left out, and the functional describes the f moments of Pu badly, so what follows may be far from the truth.", "The chief couplings in meV, each with the first atom's number of such neighbours: Pu–Pu +0.02 (6 at 7.26 Å), 0.00 (6 at 8.26 Å).", "All of one atom's couplings add up to: Pu +0.14 meV.", "In the model this order is stable against every small turn, so no spiral, canting or other order lies lower.", "In a classical Monte Carlo (UppASD) it orders at 0.40 K, against 0.54 K in mean field. The Curie–Weiss temperature is +0.54 K for these classical spins.", "Magnons, by UppASD's linear spin-wave theory without anisotropy: their band is 0.08 meV wide, and the stiffness D of ħω = Dq² is 0.47 meV Å², the geometric mean of three principal values that run from 0.24 to 0.65. That is an exchange stiffness A of 0.00 pJ/m.", "The remaining notes are on the crystal's structure and ground state.", "The ground state's moments on plutonium are the spins alone, without the orbital moments that spin–orbit coupling brings. The real moments on plutonium, and their order, may be quite different, or they may vanish.", "The magnetic order is undecided, since the lowest states are too close to rank with confidence. The spins lie 7.3 Å or more apart and hardly couple, so they would be paramagnetic at all but the lowest temperatures.", "An order of the f orbitals shifts atoms by up to 0.02 Å, which is averaged out in the structure that is given."]}, "run_times": {"this_property": ["r²SCAN+U single point, 2 runs (18 atoms, 32 k-points, spin-polarised): 2.4 to 3.4 min each on 4 vCPUs (Intel Xeon).", "r²SCAN+U single point, 7 runs (36 atoms, spin-polarised): from 61 s (8 k-points) to 5.0 min (12 k-points) on 16 vCPUs (Intel Xeon), summing to 13 min.", "UppASD, classical Heisenberg Monte Carlo temperature scan with the model's ground state and spin waves (2 spins and 12 couplings per cell, supercells of some thousands of spins): 23 s on 16 vCPUs (AMD EPYC).", "Together these used 3.9 vCPU-hours."]}}